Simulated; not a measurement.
{"formula": "CuAl", "space_group": "C2/m", "property": "barrier to an atom's migration", "of": {"atom": "Al", "mechanism": "interstitial", "path": "the easiest"}, "method": {"name": "a search for hops in the learned potential PET-MAD, which gave no path to be calculated in r²SCAN", "program": "UPET 0.3.1 and ASE 3.30", "known_error": "For self-interstitials in our tests, plain r²SCAN was within 0.06 eV of the measured barrier in four pure metals, and 0.8 eV above it in platinum."}, "notes": ["The search ran in the learned potential PET-MAD, in a supercell of 60 atoms that repeats every 8.5 Å, with the crystal's lattice held. The interstitial and its saddles were then relaxed again in a cell of 300 atoms (16.3 Å), whose energies are given.", "Within one search, any second potential only recalculates the energies, with no atom moved, and its figures aren't given here."], "structure": {"cell": {"a": 11.989, "b": 4.064, "c": 6.859, "beta": 124.98}, "sites": [["Cu", "2a", 0, 0, 0], ["Cu", "4i", 0.1088, 0, 0.4455], ["Cu", "4i", 0.2579, 0, 0.2753], ["Al", "2d", 0, 0.5, 0.5], ["Al", "4i", 0.1557, 0, 0.8499], ["Al", "4i", 0.3773, 0, 0.7591]], "relaxed_in": "r²SCAN", "starting_structure": "a measured one from the Crystallography Open Database"}, "values": {"barrier_eV": null}, "ground_state": {"method": "r²SCAN", "program": "dft", "energy_above_hull_meV_per_atom": 0, "magnetic_order": "none"}, "notes_on_the_results": {"notes": ["No barrier is given, since in the learned potential PET-MAD the extra Al takes a site of Cu and pushes that atom out, which would then move on in its place.", "The interstitial can rest in several forms. Form A is at (0.25, 0.50, 0.72), with 5 Cu at 2.45 to 2.72 Å and 7 Al at 2.51 to 2.84 Å (1 atom of Cu has moved 2.8 Å). Form B, which is 0.55 eV higher, is at (0.89, 0.50, 0.07), with 6 Al at 2.47 to 2.62 Å and 5 Cu at 2.55 to 2.76 Å.", "Energies are counted from the interstitial's lowest form. The interstitial's lowest hops are one from form B to form B, in which 2 atoms move together, by 2.24 and 2.23 Å, with its saddle at 0.82 eV; one from form B to form B, in which 2 atoms move together, by 2.36 and 2.07 Å, at 0.96 eV; one from form B to form B, in which 2 atoms move together, by 2.43 and 2.43 Å, at 1.10 eV; one from form B to form B, in which 2 atoms move together, by 2.27 and 2.23 Å, at 1.19 eV. Of 31 candidate hops, 7 were followed to a saddle, and 3 of those proved to be several hops in a row.", "As the potential relaxes them, without DFT, the hops that it followed to a saddle cross the crystal along b at 0.82 eV, which fails a check and may be far off. That figure doesn't count as a value. Halfway along, and roughly relaxed by the potential in the smaller cell, one hop whose saddle wasn't reached lies at 0.80 eV. The search broke down there, so that is no result. Its band had its highest image at 11.84 eV when given up, which is no result either. Every barrier, place, length and energy here, but the perfect crystal's, comes from structures that the learned potential relaxed and DFT didn't."]}, "run_times": {"this_property": ["The learned potential PET-MAD, relaxations and nudged elastic bands for an interstitial's hops (61 atoms, at least 7 paths, minima and saddles relaxed again with 301 atoms): 68 min on 16 vCPUs (AMD EPYC)."]}}